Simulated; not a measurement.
{"formula": "LiBiSeS", "space_group": "R3m", "property": "refractive index and optical absorption", "method": {"name": "r²SCAN with spin–orbit coupling, by independent particles, with the shift that would give HSE06's gap without the coupling, and without excitons, local fields or phonons", "program": "dft", "known_error": "In our tests it missed 15 measured gaps of compounds of Tl, Pb or Bi by 0.4 eV on average, mostly too low, and eight refractive indices were 4% too high."}, "notes": ["Each transition is smeared by 0.1 eV, which limits how well an onset is placed.", "The remaining notes are on the crystal's structure and ground state.", "Without spin–orbit coupling, the gap in r²SCAN of a compound of Pb, Bi or Po can be far wider than the real one, as it is in PbTe and Bi₂Te₃.", "With spin–orbit coupling a gap in r²SCAN is usually too narrow, so it needn't be nearer the real one than the gap without."], "caution": "Some of these results are doubtful; see the notes after them.", "structure": {"cell": {"a": 4.038, "c": 19.473}, "sites": [["Li", "3a", 0, 0, 0], ["Bi", "3a", 0, 0, 0.4891], ["Se", "3a", 0, 0, 0.2453], ["S", "3a", 0, 0, 0.7372]], "relaxed_in": "r²SCAN", "starting_structure": "a calculated one from the Open Quantum Materials Database"}, "values": {"refractive_index_at_long_wavelengths": 3.44, "electronic_permittivity": 11.8, "refractive_index_at_589_nm": 4.16, "refractive_index_at_589_nm_by_polarisation": {"across c": 4.31, "along c": 3.89}, "birefringence_at_long_wavelengths": 0.197, "birefringence_at_589_nm": 0.418, "abbe_number": null, "onset_of_direct_absorption_at_1_per_μm_eV": 1.2, "onset_above_band_gap_eV": 0.12, "onset_of_direct_absorption_at_10_per_μm_eV": 1.92, "direct_absorption_at_589_nm_per_μm": 18, "efficiency_of_an_ideal_solar_cell_0.5_μm_thick_by_direct_absorption_percent": 28.8}, "ground_state": {"method": "r²SCAN", "program": "dft", "energy_above_hull_meV_per_atom": 10, "magnetic_order": "none"}, "notes_on_the_results": {"notes": ["Every transition is moved up by 0.22 eV, which without the coupling would make the least direct gap 1.82 eV, as in HSE06. The coupling narrows r²SCAN's least direct gap by 0.73 eV, to 0.88 eV, which the shift makes 1.09 eV. It narrows r²SCAN's band gap by 0.74 eV, and the same change turns the 1.81 eV in HSE06 into 1.08 eV.", "The polarisations' onsets lie close together: their spread, from where one reaches 1 per μm to where all do, is 0.04 eV.", "Up to 8 eV, the mean ε₂, smoothed by 0.1 eV, has peaks of 20 at 3.1 eV, 16 at 4.5 eV and 5.3 at 6.8 eV.", "Light of 589 nm lies above the direct gap, so the index there is the real part of a complex one, which we haven't tested and which can change fast with the wavelength. The mean index rises by 0.0796 from 656 to 486 nm, for an Abbe number of 39.6, which doesn't count, since the crystal absorbs at or near those wavelengths.", "Sunlight (AM1.5G) offers 44.6 mA/cm² above the band gap of 1.08 eV, of which a film 500 nm thick on a mirror, with no reflection at its front, absorbs 40.0. With only the radiative loss of a perfect absorber with that gap, a film's efficiency would be 28.8%.", "Without the coupling, by the same functional and shift, absorption would reach 1 per μm at 2.24 eV, which is 0.43 eV above its band gap of 1.81 eV; the spread between polarisations would be 0.48 eV; at 589 nm the absorption would be 0.67 per μm and the index 3.75; a film's efficiency would be 17.4%."]}, "run_times": {"this_property": ["r²SCAN single point (4 atoms, 108 k-points): 8 s on 4 vCPUs (Intel Xeon).", "HSE06 single point with band energies (4 atoms, 108 k-points, bands at 4 k-points): 15 s on 16 vCPUs (Intel Xeon).", "r²SCAN+SOC single point with band energies (4 atoms, 108 k-points, with a search for the band edges over many further k-points): 10 s on 16 vCPUs (Intel Xeon).", "r²SCAN+SOC single point with independent-particle optics (4 atoms, 500 k-points, 32,000-point k-mesh for the optics, 76 bands): 8.6 min on 16 vCPUs (Intel Xeon).", "r²SCAN single point with independent-particle optics (4 atoms, 500 k-points, 32,000-point k-mesh for the optics, 38 bands): 1.7 min on 16 vCPUs (Intel Xeon).", "r²SCAN single point with independent-particle optics (4 atoms, 196 k-points, 38 bands, k·p interpolation between the k-points): 19 s on 4 vCPUs (Intel Xeon).", "Together these used 2.9 vCPU-hours."]}}